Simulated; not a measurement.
{"formula": "CuCo4S8", "space_group": "F-43m", "property": "Bader charges", "method": {"name": "r²SCAN, with Bader's analysis of the density", "program": "our DFT code", "known_error": "In our tests on over 100 crystals, our DFT code's and VASP's mean charges of an element differed by 0.01 e in the median, and by about 0.3 e at most, in perchlorates, where our DFT code's match a calculation with all the electrons."}, "notes": ["Sites are numbered by element in the order of the structure's list, and are given only where an element's atoms differ by 0.05 e or more.", "A Bader charge is not an oxidation state: in a salt it's usually smaller, and in an alloy it also counts how the atoms share the space.", "Our own script averages the atoms' charges, and gives any maximum of the density on a bond between two like atoms of a non-metal or metalloid to those atoms.", "Electrons between the atoms, as in an electride, count as an atom's unless the density has a maximum there."], "structure": {"cell": {"a": 9.368}, "sites": [["Cu", "4a", 0, 0, 0], ["Co", "16e", 0.3777, 0.3777, 0.3777], ["S", "16e", 0.1366, 0.1366, 0.1366], ["S", "16e", 0.6143, 0.6143, 0.6143]], "relaxed_in": "r²SCAN", "starting_structure": "a calculated one from the Alexandria database"}, "values": {"mean_charges_e": {"Cu": 0.62, "Co": 0.77, "S": -0.46}, "charges_of_unlike_sites_e": {"S1": -0.52, "S2": -0.41}, "mean_basin_volumes_Å3": {"Cu": 13.0, "Co": 9.0, "S": 19.6}}, "ground_state": {"method": "r²SCAN", "program": "our DFT code", "energy_above_hull_meV_per_atom": 64, "magnetic_order": "none"}, "run_times": {"this_property": ["Our DFT code, r²SCAN single point with Bader charges (13 atoms, 432 k-points): 27 s on 4 vCPUs (AMD EPYC)."]}}